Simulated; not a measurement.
{"formula": "Fe5Ni6Cu", "space_group": "Cmmm", "property": "magnetic ground state among collinear orders", "method": {"name": "r²SCAN", "program": "dft", "known_error": "On metals of V to Ni other than oxides and halides in our tests, it told rightly whether a magnet has a net moment or is an antiferromagnet in 82 of 96, made strong magnets' net moments 14% too large on average, and gave moments to 13 of 22 that have no magnetic order. Its competing phases and elements may have used any of our builds. Put on one zero, their energies agreed within 0.13 meV per atom in nine of ten, but about one magnetic run in fifty ended in another state."}, "notes": ["The moments are spins alone, and a site's is that within a sphere whose radius is about 0.4 of its atom's shortest bond.", "A label such as Fe1 counts that element's sites, in the structure's order.", "Moments that are too large can reverse the polarisation's sign, as they do in iron.", "r²SCAN puts the magnetic metals Cr, Fe and Co too low in energy beside many of their compounds, so one that has been made can seem unstable, most of all where that element is among its competing phases.", "In our tests r²SCAN made most magnetic metals' net moments too large, a few by over half. A weak moment can be several times too large, and even a large one may not be real."], "caution": "Some of these results are doubtful; see the notes after them.", "structure": {"cell": {"a": 3.586, "b": 10.813, "c": 6.922}, "sites": [["Fe", "2a", 0, 0, 0], ["Fe", "4i", 0, 0.3308, 0], ["Fe", "4j", 0, 0.3383, 0.5], ["Ni", "4l", 0, 0.5, 0.2498], ["Ni", "8n", 0, 0.1677, 0.2556], ["Cu", "2d", 0, 0, 0.5]], "relaxed_in": "r²SCAN", "starting_structure": "a calculated one from the Alexandria database"}, "values": {"magnetic_order": "ferromagnetic", "kind_of_order_is_decided_in_this_method": true, "net_moment_μB_per_formula_unit": 18.86, "magnetisation_T": 1.64, "site_moments_μB": {"Fe1": 3.0, "Fe2": 2.97, "Fe3": 3.1, "Ni1": 0.76, "Ni2": 0.79, "Cu": 0.06}, "spin_polarisation_at_fermi_level_percent": -55, "list_of_orders": [{"order": "parallel spins", "energy_meV_per_magnetic_atom": 0}, {"order": "spins opposed in none of the Fe2–Fe2 pairs at 2.50 Å, none of the Fe1–Fe2 pairs at 2.56 Å, none of the Fe3–Fe3 pairs at 2.62 Å and half of the Fe2–Fe3 pairs at 3.47 Å", "energy_meV_per_magnetic_atom": 58}, {"order": "spins opposed in none of the Fe2–Fe2 pairs at 2.50 Å, none of the Fe1–Fe2 pairs at 2.56 Å, all of the Fe3–Fe3 pairs at 2.62 Å and half of the Fe2–Fe3 pairs at 3.47 Å", "energy_meV_per_magnetic_atom": 79}, {"order": "spins opposed in all of the Fe2–Fe2 pairs at 2.50 Å, none of the Fe1–Fe2 pairs at 2.56 Å, none of the Fe3–Fe3 pairs at 2.62 Å and half of the Fe2–Fe3 pairs at 3.47 Å", "energy_meV_per_magnetic_atom": 111}]}, "ground_state": {"method": "r²SCAN", "program": "dft", "energy_above_hull_meV_per_atom": 30}, "notes_on_the_results": {"notes": ["By their coarse meshes of k-points, the list's energies can be several meV off.", "The polarisation is averaged over about 0.1 eV, and is negative since it favours the minority spin.", "This is the lowest state found from 28 collinear starts. The list's distances and energies, per Fe or Ni atom, are from rougher runs with fewer k-points, on the structure relaxed from parallel spins. With the two compared states relaxed and with the full k-points, the best other state lies 58 meV per Fe or Ni atom higher. The list leaves out further states, from +85 up."]}}